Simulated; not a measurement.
{"formula": "Nd2ThS5", "space_group": "Pnma", "property": "orbital make-up of the electronic states", "method": {"name": "r²SCAN, with Löwdin's projections of the states", "program": "our DFT code", "known_error": "In our tests on 61 crystals, our DFT code and VASP agreed within 0.05 eV on a centre and 1 point on a share nine times in ten, but another choice of orbitals often changes a share by 10 to 60% of itself, and typically moves a centre by 0.1 eV, or by 0.3 for an early metal's d and 0.7 for a metal's p."}, "notes": ["Our DFT code projects the states on free atoms' orbitals, made orthogonal by Löwdin's method, and our own script averages over energy, so counts and shares are approximate.", "A shell's centre is the mean energy of the middle 80% of its filled states, over all its element's atoms, and its marks are the means around their 10% and 90% points. Its count includes its share of the bonds, so a formally empty shell has one too.", "The shares of the highest filled and the lowest empty state are means over any states that are degenerate with them. Those within 0.3 eV can differ, since a flatter band nearby can outweigh that state.", "In reality the 5f states of Th are much changed by spin–orbit coupling and by correlation, which are left out, so their figures are only a rough guide.", "The rest of the states lies in shells that aren't named, such as most elements' outer s, or in no orbital, as between the atoms. Most metals' empty p shells aren't projected on, so their neighbours' counts and shares take in part of that weight.", "The d shells of Nd and Th are wide enough to take in part of the neighbours' states, so their weight in the filled states can be too high.", "The f shell of Th is empty in the free atom, so its count is mixed in from other states, and its weight in the filled states depends much on the projection.", "r²SCAN puts the empty f levels of Th too low, so their share of the lowest empty states can be too high.", "These states are calculated without spin–orbit coupling, which would split Th 5f and Th 6d.", "The remaining notes are on the crystal's structure and ground state.", "Nd is calculated as trivalent, with its 4f electrons held in the core, so their moment and levels are left out. Its PAW file is pslibrary's, regenerated with an added f projector that was set by agreement with VASP.", "The gap in r²SCAN is typically 20 to 30% too narrow, by our tests.", "The ground state's values with spin–orbit coupling are our DFT code's without it, plus the changes that VASP finds in r²SCAN, since our DFT code can't add it with our PAW files that hold 4f electrons in the core."], "structure": {"cell": {"a": 12.113, "b": 8.243, "c": 7.583}, "sites": [["Nd", "8d", 0.1783, 0.0005, 0.0172], ["Th", "4c", 0.4912, 0.25, 0.0754], ["S", "4c", 0.2165, 0.25, 0.2986], ["S", "4c", 0.3141, 0.25, 0.8265], ["S", "4c", 0.4988, 0.25, 0.4583], ["S", "8d", 0.1011, 0.0423, 0.6607]], "relaxed_in": "r²SCAN", "starting_structure": "a calculated one from the Materials Project"}, "values": {"filled_shells": {"Nd 5d": {"electrons_per_atom": 1.7, "centre_eV": null, "lower_mark_eV": null, "upper_mark_eV": -1.1}, "Th 6d": {"electrons_per_atom": 2.3, "centre_eV": null, "lower_mark_eV": null, "upper_mark_eV": -1.1}, "Th 5f": {"electrons_per_atom": 0.7, "centre_eV": -1.48, "lower_mark_eV": -5.3, "upper_mark_eV": -0.3}, "S 3p": {"electrons_per_atom": 4.6, "centre_eV": -2.01, "lower_mark_eV": -3.6, "upper_mark_eV": -0.6}}, "shares_within_0.3_eV_of_the_valence_band_top_percent": {"S 3p": 86, "Th 5f": 6, "Nd 5d": 3, "Th 6d": 2, "the rest": 3}, "shares_within_0.3_eV_of_the_conduction_band_bottom_percent": {"Nd 5d": 72, "S 3p": 10, "Th 5f": 6, "Th 6d": 5, "the rest": 8}, "shares_of_the_highest_filled_state_percent": {"S 3p": 90, "Th 5f": 5, "Nd 5d": 2, "Th 6d": 1, "the rest": 2}, "shares_of_the_lowest_empty_state_percent": {"Nd 5d": 74, "S 3p": 8, "Th 5f": 5, "Th 6d": 4, "the rest": 8}}, "ground_state": {"method": "r²SCAN", "program": "our DFT code", "energy_above_hull_meV_per_atom": 0, "magnetic_order_without_4f_moments": "none"}, "notes_on_the_results": {"notes": ["Part of Nd 5d lies far down, among the s bands, which pull its lower mark down to −10.6 eV, and can pull its centre too, which comes out at −3.15 eV, so neither is given as a value.", "Part of Th 6d lies far down, among the s bands, which pull its lower mark down to −11.6 eV, and can pull its centre too, which comes out at −3.82 eV, so neither is given as a value.", "Energies are from the valence-band top, and states are counted down to −12 eV, or −17 for Nd 5d, Th 6d and S 3p. A shell may have gaps between its marks, so its centre is a mean and needn't be a level. Weight in a distant band can pull a mark far out, and the centre too."]}, "run_times": {"this_property": ["Our DFT code, r²SCAN single point with density of states (32 atoms, 36 k-points, 280-point k-mesh for the density of states): 87 s on 16 vCPUs (AMD EPYC)."]}}